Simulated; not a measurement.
{"formula": "MnSn3Te4", "space_group": "Cmmm", "property": "Mössbauer parameters", "of": {"nucleus": "119Sn"}, "method": {"name": "r²SCAN+rVV10", "program": "dft", "known_error": "In our tests its isomer shifts missed 27 measured ones by 0.12 mm/s on average, and its splittings were typically a quarter off, and too large for tin(II)."}, "notes": ["The parameters are for atoms at rest. The splitting has the sign of eQVzz, for the excited nucleus's tabulated quadrupole moment Q of −132 mb (Stone, IAEA, INDC(NDS)-0833, 2021). A site's number counts its element's sites in the structure's order.", "The hyperfine field rests on the calculated magnetic order, leaves out its orbital and dipolar parts, and isn't given as a value. At Sb in Pd₂MnSb it was 15% too large (Phys. Rev. C 13, OSTI 7362589).", "The isomer shift is against CaSnO₃ or SnO₂, from the density at the nucleus by a straight line that is fitted to measured shifts. How well it ranks similar crystals hasn't been tested.", "Spin–orbit coupling is left out, which can move the gradients at and beside Sn and Te. In our tests it moved some heavy elements' by next to nothing, and Bi's in Bi₂Se₃ by over half.", "The gradients are those of the magnetic state, whose order, uneven filling of the orbitals or slight distortion can give a site a gradient or an asymmetry that the structure's symmetry forbids.", "A range runs over a site's atoms, which the magnetic state makes differ.", "The remaining notes are on the crystal's structure and ground state.", "r²SCAN+rVV10 can give a metal moments that are too large, or that the real one lacks, and can choose the wrong order."], "caution": "The crystal's structure or ground state is in some doubt; see the notes after the results.", "structure": {"cell": {"a": 8.782, "b": 12.382, "c": 4.391}, "sites": [["Mn", "2a", 0, 0, 0], ["Sn", "2b", 0.5, 0, 0], ["Sn", "4f", 0.25, 0.25, 0.5], ["Te", "4h", 0.2315, 0, 0.5], ["Te", "4i", 0, 0.2392, 0]], "relaxed_in": "r²SCAN+rVV10", "starting_structure": "a calculated one from the Alexandria database"}, "values": {"sites": {"Sn1": {"isomer_shift_mm_per_s": 3.64, "quadrupole_splitting_mm_per_s": 0.06, "Vzz_1e21_V_per_m2": -0.71, "asymmetry": 0.6, "Vzz_axis": "along c", "contact_hyperfine_field_T": null}, "Sn2": {"isomer_shift_mm_per_s": 3.45, "quadrupole_splitting_mm_per_s": 0.03, "Vzz_1e21_V_per_m2": -0.34, "asymmetry": {"from": 0.43, "to": 0.53}, "contact_hyperfine_field_T": null}}, "mean_isomer_shift_mm_per_s": 3.51}, "ground_state": {"method": "r²SCAN+rVV10", "program": "dft", "energy_above_hull_meV_per_atom": 34, "magnetic_order": "antiferromagnetic"}, "notes_on_the_results": {"notes": ["At Sn1, a coarser mesh of k-points changes the quadrupole splitting by 0.01 mm/s.", "At Sn1 the calculation gives a contact hyperfine field of zero.", "At Sn2, a coarser mesh of k-points changes the quadrupole splitting by 0.01 mm/s.", "At Sn2 the calculation gives a contact hyperfine field of zero.", "By Löwdin's projections, Sn1's valence shell holds 1.93 s and 1.86 p electrons, of which the p orbital along the axis of Vzz holds 0.62 electrons, and the two across it 0.62 each on average; Sn2's valence shell holds 1.85 s and 2.02 p electrons, of which the p orbital along the axis of Vzz holds 0.68 electrons, and the two across it 0.67 each on average. These counts move charge from anions to cations, so they compare only between sites with like neighbours, and to about 0.03 electron. So small an imbalance says little about the gradient. In a few test crystals an s electron was worth about +3.6 mm/s of shift, and a p electron −0.4.", "The remaining notes are on the crystal's structure and ground state.", "The ground state's bands, in r²SCAN+rVV10, touch or overlap only slightly, and that functional can close a real gap."]}, "run_times": {"this_property": ["r²SCAN+rVV10 single point with electric field gradients, 2 runs (16 atoms, spin-polarised): 68 s (196 k-points) and 86 s (432 k-points) on 16 vCPUs (Intel Xeon).", "r²SCAN+rVV10 single point (16 atoms, 216 k-points, spin-polarised): 61 s on 16 vCPUs (AMD EPYC).", "Together these used 57 vCPU-minutes."]}}